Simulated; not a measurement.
{"formula": "Li2WO4", "space_group": "R-3", "property": "electric field gradients and quadrupole couplings", "method": {"name": "r²SCAN", "program": "dft", "known_error": "In our tests on 74 crystals, 83 quadrupole couplings of various elements lay typically 10% from the measured ones, and within 25% four times in five, though small ones can be far off."}, "notes": ["The gradients are for atoms at rest. Vzz is the tensor's principal value of largest size. A coupling is the size of eQVzz/h, for the isotope's tabulated quadrupole moment Q (Stone, IAEA, INDC(NDS)-0833, 2021). A site's number counts its element's sites in the structure's order.", "Spin–orbit coupling is left out, which can move the gradients at and beside W. In our tests it moved some heavy elements' by next to nothing, and Bi's in Bi₂Se₃ by over half.", "We haven't compared a gradient at W with measurement, so the known error doesn't cover it.", "The remaining notes are on the crystal's structure and ground state.", "In a wide-gap oxide of Ti, V, Nb, Ta, Mo or W, the gap in r²SCAN is typically 0 to 15% below the measured edge of absorption, by our tests."], "caution": "Some of these results are doubtful; see the notes after them.", "structure": {"cell": {"a": 14.336, "c": 9.553}, "sites": [["Li", "18f", 0.0191, 0.2112, 0.4135], ["Li", "18f", 0.0241, 0.2148, 0.085], ["W", "18f", 0.0202, 0.2157, 0.7493], ["O", "18f", 0.0008, 0.3287, 0.7477], ["O", "18f", 0.0913, 0.2166, 0.9034], ["O", "18f", 0.0884, 0.2143, 0.5942], ["O", "18f", 0.098, 0.2073, 0.2495]], "relaxed_in": "r²SCAN", "starting_structure": "a measured one from the Crystallography Open Database"}, "values": {"sites": {"Li1": {"Vzz_1e21_V_per_m2": -0.017, "asymmetry": 0.56, "Vzz_axis": "at 33° to its shortest bond (to O)", "isotope": "7Li", "quadrupole_coupling_size_MHz": 0.016, "highest_NQR_line_MHz": 0.009}, "Li2": {"Vzz_1e21_V_per_m2": -0.036, "asymmetry": 0.86, "Vzz_axis": "at 28° to its shortest bond (to O)", "isotope": "7Li", "quadrupole_coupling_size_MHz": 0.035, "highest_NQR_line_MHz": 0.02}, "W": {"Vzz_1e21_V_per_m2": 7.02, "asymmetry": 0.62}, "O1": {"Vzz_1e21_V_per_m2": 1.78, "asymmetry": 0.25, "isotope": "17O", "quadrupole_coupling_size_MHz": 1.1, "highest_NQR_line_MHz": 0.326}, "O2": {"Vzz_1e21_V_per_m2": 1.64, "asymmetry": 0.4, "isotope": "17O", "quadrupole_coupling_size_MHz": 1.01, "highest_NQR_line_MHz": 0.295}, "O3": {"Vzz_1e21_V_per_m2": 1.62, "asymmetry": 0.44, "isotope": "17O", "quadrupole_coupling_size_MHz": 1.0, "highest_NQR_line_MHz": 0.291}, "O4": {"Vzz_1e21_V_per_m2": 1.67, "asymmetry": 0.04, "isotope": "17O", "quadrupole_coupling_size_MHz": 1.03, "highest_NQR_line_MHz": 0.31}}}, "ground_state": {"method": "r²SCAN", "program": "dft", "energy_above_hull_meV_per_atom": 0, "magnetic_order": "none"}, "notes_on_the_results": {"notes": ["Where the asymmetry is near 1, Vzz's sign and axis say little."]}, "run_times": {"this_property": ["r²SCAN single point with electric field gradients (42 atoms, 80 k-points): 20 s on 16 vCPUs (AMD EPYC)."]}}